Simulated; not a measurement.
{"formula": "Sc3Pd2Pt", "space_group": "P-3m1", "property": "orbital make-up of the electronic states", "method": {"name": "r²SCAN, with Löwdin's projections of the states", "program": "our DFT code", "known_error": "In our tests on 61 crystals, our DFT code and VASP agreed within 0.05 eV on a centre and 1 point on a share nine times in ten, but another choice of orbitals often changes a share by 10 to 60% of itself, and typically moves a centre by 0.1 eV, or by 0.3 for an early metal's d and 0.7 for a metal's p."}, "notes": ["Our DFT code projects the states on free atoms' orbitals, made orthogonal by Löwdin's method, and our own script averages over energy, so counts and shares are approximate.", "A shell's centre is the mean energy of the middle 80% of its filled states, over all its element's atoms, and its marks are the means around their 10% and 90% points. Its count includes its share of the bonds, so a formally empty shell has one too.", "Energies are from the Fermi level, and states are counted down to −12 eV, or −17 for Sc 3d. A shell may have gaps between its marks, so its centre is a mean and needn't be a level. Weight in a distant band can pull a mark far out, and the centre too.", "Densities of states are of both spins, and are converged to about 5%, except beside narrow peaks and in dips. Those at the Fermi level are averaged over about 0.1 eV, so beside a steep edge they take in its tail.", "The rest of the states lies in shells that aren't named, such as most elements' outer s, or in no orbital, as between the atoms. Most metals' empty p shells aren't projected on, so their neighbours' counts and shares take in part of that weight.", "The d shell of Sc is wide enough to take in part of the neighbours' states, so its weight in the filled states and at the Fermi level can be too high.", "These states are calculated without spin–orbit coupling, which would split Pt 5d."], "values": {"filled_shells": {"Sc 3d": {"electrons_per_atom": 1.8, "centre_eV": -2.69, "lower_mark_eV": -4.8, "upper_mark_eV": -0.3}, "Pd 4d": {"electrons_per_atom": 9.3, "centre_eV": -3.67, "lower_mark_eV": -4.7, "upper_mark_eV": -2.5}, "Pt 5d": {"electrons_per_atom": 9.0, "centre_eV": -3.95, "lower_mark_eV": -4.8, "upper_mark_eV": -2.6}}, "states_at_the_fermi_level_per_eV_per_atom": 0.61, "mean_states_per_eV_per_atom_in_ranges_from_the_fermi_level": {"−1.5 to 0 eV": 0.45, "−0.3 to 0 eV": 0.54, "0 to 0.3 eV": 0.65, "0 to 1.5 eV": 1.12}, "shares_at_the_fermi_level_percent": {"Sc 3d": 53, "Pd 4d": 12, "Pt 5d": 6, "the rest": 29}, "states_at_the_fermi_level_per_eV_per_atom_of_its_element": {"Sc 3d": 0.64, "Pd 4d": 0.22, "Pt 5d": 0.21}}, "structure": {"cell": {"a": 4.651, "c": 11.393}, "sites": [["Sc", "2c", 0, 0, 0.2489], ["Sc", "2d", "1/3", "2/3", 0.0836], ["Sc", "2d", "1/3", "2/3", 0.5847], ["Pd", "1a", 0, 0, 0], ["Pd", "1b", 0, 0, 0.5], ["Pd", "2d", "1/3", "2/3", 0.3354], ["Pt", "2d", "1/3", "2/3", 0.8351]], "relaxed_in": "r²SCAN", "starting_structure": "a calculated one from the Alexandria database"}, "ground_state": {"method": "r²SCAN", "program": "our DFT code", "energy_above_hull_meV_per_atom": 0, "magnetic_order": "none"}, "notes_on_the_results": {"notes": ["Within 1.5 eV of the Fermi level the density of states, per eV and atom and averaged over about 0.1 eV, is highest (1.58) at +1.05 eV. Within 1.5 eV of the Fermi level it is lowest (0.31) at −1.00 eV."]}, "run_times": {"this_property": ["Our DFT code, r²SCAN single point with density of states (12 atoms, 243 k-points, 1,536-point k-mesh for the density of states): 23 s on 16 vCPUs (AMD EPYC)."]}}